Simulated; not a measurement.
{"formula": "C12H12Br2CdN2O2", "space_group": "P-1", "property": "Seebeck coefficient against doping and temperature", "of": {"carriers": "holes"}, "method": {"name": "Boltzmann equation at a constant relaxation time, on HSE06's bands with spin–orbit coupling, as our own script fitted them to its levels and r²SCAN's", "program": "The DFT code and BoltzTraP2 26.3.1", "known_error": "In our only tests with gaps over 1 eV in r²SCAN, on three oxides and TiCoSb, whose gaps reach 2.2 eV, it fell short of all 14 measured coefficients, typically by a third. Our checks add no k-points between the lines that a note describes, so a value can occasionally be off by several times what they show, above all where many bands cross near an edge, as in a supercell."}, "notes": ["Each mass is that of one parabolic band with as many holes and the same conductivity or Seebeck coefficient.", "While one sign of carrier conducts, the coefficient depends on how the relaxation time changes with energy, and not on its length. The second set of values has scattering in proportion to the density of states, which in doped crystals missed measurements by more, nearly always falling short, and sometimes had the wrong sign.", "The highest power factor is sought among the dopings of 10¹⁷ to 10²¹ per cm³ that give the coefficient the carriers' own sign, and leave the Fermi level within 0.5 eV of the gap.", "Doping only moves the Fermi level in the static crystal's bands, which is crude at 10²¹ per cm³. Phonon drag and polarons are left out, and whether the crystal can be so doped or so heated isn't calculated.", "The remaining notes are on the crystal's structure and ground state.", "The gap in r²SCAN+rVV10 is typically 20 to 30% too narrow, by our tests."], "caution": "Some of these results are doubtful; see the notes after them.", "values": {"net_doping_per_cm3": [1e+18, 1e+19, 1e+20, 1e+21], "seebeck_coefficient_microvolt_per_K": {"300 K": [700, 502, 304, 113], "600 K": [757, 558, 360, 160], "900 K": [779, 580, 381, 178]}, "seebeck_coefficient_with_scattering_by_density_of_states_microvolt_per_K": {"300 K": [711, 513, 316, 116], "600 K": [757, 558, 359, 154], "900 K": [772, 574, 375, 169]}, "seebeck_coefficient_by_axis_microvolt_per_K": {"best conducting": {"300 K": [711, 512, 314, 118], "600 K": [760, 562, 363, 160], "900 K": [775, 576, 377, 172]}, "second": {"300 K": [658, 460, 261, 90], "600 K": [752, 554, 357, 180], "900 K": [816, 618, 421, 233]}, "third": {"300 K": [627, 428, 228, 16], "600 K": [688, 489, 291, 112], "900 K": [786, 588, 393, 236]}}, "conductivity_over_relaxation_time_1e18_per_ohm_m_s": {"300 K": [0.0054, 0.054, 0.53, 5.0], "600 K": [0.0051, 0.051, 0.51, 5.1], "900 K": [0.0048, 0.048, 0.48, 4.6]}, "conductivity_over_relaxation_time_by_axis_1e18_per_ohm_m_s": {"best conducting": {"300 K": [0.013, 0.14, 1.4, 14], "600 K": [0.014, 0.14, 1.4, 14], "900 K": [0.013, 0.13, 1.3, 12]}, "second": {"300 K": [0.0016, 0.015, 0.15, 0.98], "600 K": [0.0012, 0.012, 0.12, 1.1], "900 K": [0.0012, 0.012, 0.12, 1.2]}, "third": {"300 K": [0.001, 0.01, 0.094, 0.42], "600 K": [0.00053, 0.0052, 0.05, 0.32], "900 K": [0.00041, 0.0041, 0.04, 0.34]}}, "fermi_level_below_the_valence_band_top_eV": {"300 K": [-0.16, -0.1, -0.04, 0.05], "600 K": [-0.35, -0.23, -0.11, 0.03], "900 K": [-0.56, -0.38, -0.2, 0.0]}, "conductivity_mass_in_electron_masses": {"300 K": [5.3, 5.3, 5.3, 5.6], "600 K": [5.5, 5.5, 5.5, 5.6], "900 K": [5.9, 5.9, 5.9, 6.1]}, "seebeck_mass_in_electron_masses": {"300 K": [5.0, 5.0, 4.9, 4.2], "600 K": [3.8, 3.8, 3.8, 3.4], "900 K": [3.0, 3.0, 3.0, 2.6]}, "highest_power_factor_over_relaxation_time_1e10_W_per_m_K2_s": {"300 K": 7.2, "600 K": 13, "900 K": 15}, "doping_at_that_power_factor_per_cm3": {"300 K": 5e+20, "600 K": 8e+20, "900 K": 9e+20}, "seebeck_coefficient_at_that_power_factor_microvolt_per_K": {"300 K": 170, "600 K": 177, "900 K": 189}, "gap_of_these_bands_eV": 3.46}, "structure": {"cell": {"a": 4.011, "b": 7.966, "c": 9.972, "alpha": 83.56, "beta": 83.28, "gamma": 84.32}, "sites": [["N", "2i", 0.0224, 0.2136, 0.7972], ["H", "2i", 0.0359, 0.6003, 0.0653], ["H", "2i", 0.0717, 0.909, 0.6873], ["H", "2i", 0.1689, 0.4154, 0.332], ["H", "2i", 0.1951, 0.5907, 0.7535], ["H", "2i", 0.3896, 0.6125, 0.1505], ["H", "2i", 0.3374, 0.7063, 0.5263], ["Cd", "1a", 0, 0, 0], ["C", "2i", 0.0242, 0.508, 0.7216], ["C", "2i", 0.1151, 0.6182, 0.1634], ["C", "2i", 0.1921, 0.2382, 0.6802], ["C", "2i", 0.264, 0.9472, 0.6072], ["C", "2i", 0.3555, 0.1132, 0.5914], ["C", "2i", 0.409, 0.8349, 0.5164], ["O", "2i", 0.2161, 0.4004, 0.6263], ["Br", "2i", 0.4208, 0.188, 0.1024]], "relaxed_in": "r²SCAN+rVV10", "starting_structure": "a measured one from the Crystallography Open Database"}, "ground_state": {"method": "r²SCAN+rVV10", "program": "dft", "energy_above_hull_meV_per_atom": 217, "magnetic_order": "none"}, "notes_on_the_results": {"notes": ["The holes are so heavy that they may hop rather than move in bands, which the calculation assumes.", "The bands are r²SCAN's, corrected by a fit to HSE06's own levels at 40 k-points. Near the edges the fit misses a point that is left out of it by about 3 meV, on average.", "The bands have a gap of 3.46 eV, against a gap of 2.74 eV in r²SCAN with spin–orbit coupling.", "Within 0.3 eV of their top, the valence bands have maxima at the zone-boundary point k = (0.5, 0, 0.5) (one valley), at Γ (one valley, 0.10 eV lower) and at the zone-boundary point k = (0.5, 0, 0) (one valley, 0.29 eV lower). Here k is in the reciprocal axes of the conventional cell. Valleys with a barrier of under 15 meV between them count as one. Where two bands cross, the interpolation can make the crossing look like a valley.", "The sums count the calculated bands' states within 1.2 eV of the band edges, with BoltzTraP2's limit on the Fermi function's argument (fd._FD_XMAX) set to 60. For the second set, our script finds the mean squared velocity at each energy in bins of 0.005 meV, on up to eight randomly shifted k-meshes.", "BoltzTraP2 interpolated the bands from 760 k-points that symmetry leaves distinct, and misses further points near the edges by about 1 meV. The crystal's lattice planes lie up to 9.9 Å apart, so each k-point near a band edge was put on a line of 12 across the zone, at right angles to those planes. As a check, the sums were repeated with lines of half as many, and with a Fourier series that is smoother from one line to the next, each time with other random shifts. That changes the given tables of Seebeck coefficients and conductivities by 1% or less, with a coefficient's size taken as at least 86 μV/K and at most 500.", "The values without an axis are for grains of all orientations side by side. In so low a symmetry the axes are the conductivity's principal ones, which are found anew at each doping and temperature. It can conduct under 5% as well along the third as it does at best, so the coefficient there is of little use."]}, "run_times": {"this_property": ["r²SCAN single point, 2 runs (31 atoms): 7 s (36 k-points) and 19 s (144 k-points) on 16 vCPUs (AMD EPYC).", "r²SCAN single point with band energies, 3 runs (31 atoms, 36 k-points): from 6 s (bands at 15 k-points) to 15 s (bands at 114 k-points) on 16 vCPUs (AMD EPYC), summing to 30 s.", "r²SCAN+SOC single point with band energies, 5 runs (31 atoms, 36 k-points): from 18 s (bands at 10 k-points) to 43 s (bands at 85 k-points) on 16 vCPUs (AMD EPYC), summing to 2.9 min.", "Gaussian-process model of a hybrid's correction to the bands, 3 runs: 1 to 2 s each on 4 vCPUs (Intel Xeon), summing to 4 s.", "HSE06+SOC single point with band energies, 2 runs (31 atoms, 16 k-points, light settings): 2.0 min (bands at 12 k-points) and 2.3 min (bands at 18 k-points) on 16 vCPUs (AMD EPYC).", "r²SCAN+SOC single point with band energies, 4 runs (31 atoms, 36 k-points): from 1.8 min to 3.0 min (both of those: bands at 123 k-points) on 16 vCPUs (Intel Xeon), summing to 9.0 min.", "BoltzTraP2, band interpolation and Boltzmann transport, 3 runs (31 atoms, 8 bands): from 10 s (382 irreducible k-points) to 13 s (760 irreducible k-points) on 4 vCPUs (AMD EPYC), summing to 34 s.", "BoltzTraP2, band interpolation and search for valleys (31 atoms, 8 bands, 273 irreducible k-points): 2 s on 4 vCPUs (AMD EPYC).", "Together these used 4.6 vCPU-hours."]}}